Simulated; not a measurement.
{"formula": "BaLa2In2Se7", "space_group": "Pbam", "property": "an insulator's optical gap, which is its quasiparticle gap less the exciton's binding", "method": {"name": "G₀W₀ with the Wannier–Mott model, starting from the crystal as relaxed in r²SCAN+rVV10", "program": "dft", "as_run": ["Optical gap by G₀W₀, with the Wannier–Mott model in place of the Bethe–Salpeter equation, in the DFT code, from r²SCAN's states on its structure from r²SCAN+rVV10. Spin–orbit coupling, phonons and the ions' screening are left out."], "by_quantity": ["optical gap: G₀W₀ and the Wannier–Mott model, for the lowest exciton, which may be dark or indirect; with the binding by the Wannier–Mott model"], "in_general": "The lowest singlet exciton's binding energy is taken off G₀W₀'s gap from r²SCAN, which copper can make 1 eV too low. Spin–orbit coupling, phonons and the ions' screening are left out. The result missed 45 measured optical gaps above 3 eV by 0.4 eV on average, against HSE06's 0.8. It was 0.3 eV too high in d⁰ and f⁰ oxides under 5 eV, probably partly because our basis is incomplete, and averaged 0.3 too low above 5 eV. The DFT code calculates the quasiparticle levels and solves the equation. Our own scripts extrapolate both in k-points and basis, subtract the binding from the gap, and use the Wannier–Mott formula for an exciton that is too wide.", "caveats": ["No parameter was fitted to measurement, but r²SCAN is G₀W₀'s usual start here because it came nearest to measured gaps in tests, which may have included this crystal."]}, "notes": ["Optical gap by G₀W₀, with the Wannier–Mott model in place of the Bethe–Salpeter equation, in the DFT code, from r²SCAN's states on its structure from r²SCAN+rVV10. Spin–orbit coupling, phonons and the ions' screening are left out."], "values": {"optical_gap_by_G₀W₀_and_the_Wannier–Mott_model_in_eV": "1.85 (with the binding by the Wannier–Mott model)", "energy_of_the_lowest_direct_exciton_by_G₀W₀_and_the_Wannier–Mott_model_in_eV": 1.85, "excess_of_the_least_direct_gap_over_the_band_gap_by_G₀W₀_before_the_exciton_in_eV": 0, "binding_energy_of_the_exciton_that_the_optical_gap_counts_in_eV": "0.03 (by the Wannier–Mott model)", "band_gap_by_G₀W₀_before_the_exciton_in_eV": 1.88, "is_found_to_have_a_dark_or_weak_lowest_exciton_with_no_bright_line_within_0.4_eV_(counted_as_no_if_its_brightness_isn't_calculated)": false}, "structure": {"cell": {"a": 12.138, "b": 12.955, "c": 4.207}, "sites": [["Ba", "2a", 0, 0, 0], ["La", "4g", 0.1184, 0.3566, 0], ["In", "4h", 0.2132, 0.6207, 0.5], ["Se", "2d", 0, 0.5, 0.5], ["Se", "4g", 0.1409, 0.717, 0], ["Se", "4h", 0.08, 0.1939, 0.5], ["Se", "4h", 0.2109, 0.9344, 0.5]], "relaxed_in": "r²SCAN+rVV10", "starting_structure": "a calculated one from the Open Quantum Materials Database"}, "notes_on_the_results": {"notes": ["Band gap by G₀W₀: 1.88 eV, direct, at Γ.", "The bands' curvature at r²SCAN's least direct gap suggests an exciton with a radius of 32 Å, too wide for the equation's k-meshes, so the equation wasn't tried. The Wannier–Mott model stands in, with r²SCAN's masses and an electronic permittivity of 7.72 by perturbation theory. It gives a binding energy of 0.03 eV. The exciton's brightness isn't calculated.", "Optical gap: 1.85 eV, with a numerical error of about 0.07 eV.", "Spin–orbit coupling narrows r²SCAN's gap by 0.06 eV, which isn't included."], "on_the_method": {"caveats": ["The bands' curvature at r²SCAN's least direct gap suggests an exciton with a radius of 32 Å, too wide for the equation's k-meshes, so the equation wasn't tried. The Wannier–Mott model stands in, with r²SCAN's masses and an electronic permittivity of 7.72 by perturbation theory. It gives a binding energy of 0.03 eV."], "uncertainty_of_the_calculation": {"optical gap": "0.07 eV"}}}, "run_times": {"this_calculation": ["G₀W₀@r²SCAN quasiparticle energies with their ground state, 4 runs (24 atoms): from 41 s (2 k-points, 1,802 bands, 105 eV screening cutoff) to 2.5 min (2 k-points, 3,370 bands, 165 eV screening cutoff) on 16 vCPUs (AMD EPYC), summing to 6.2 min.", "G₀W₀@r²SCAN quasiparticle energies with their ground state (24 atoms, 2 k-points, 1,672 bands, 100 eV screening cutoff): 2.3 min on 4 vCPUs (Intel Xeon).", "G₀W₀@r²SCAN quasiparticle energies with their ground state (24 atoms, 2 k-points, 6,483 bands, 260 eV screening cutoff): 3.6 min on 60 vCPUs (AMD EPYC).", "r²SCAN+rVV10 single point with band energies (24 atoms, 20 k-points, bands at 3 k-points): 42 s on 4 vCPUs (Intel Xeon).", "r²SCAN single point (24 atoms, 20 k-points): 43 s on 4 vCPUs (Intel Xeon).", "r²SCAN single point (24 atoms, 81 k-points): 14 s on 16 vCPUs (AMD EPYC).", "r²SCAN single point with band energies, 2 runs (24 atoms): 23 s (20 k-points, bands at 54 k-points) and 32 s (81 k-points, bands at 53 k-points) on 16 vCPUs (AMD EPYC).", "r²SCAN single point with band energies (24 atoms, 20 k-points, bands at 4 k-points): 41 s on 4 vCPUs (Intel Xeon).", "r²SCAN DFPT permittivity and Born charges with their ground state (24 atoms, 84 k-points, 576-point k-mesh for the field's response in a reduced basis): 16 min on 32 vCPUs (AMD EPYC).", "r²SCAN+SOC single point with band energies (24 atoms, 20 k-points, with a search for the band edges over many further k-points): 85 s on 16 vCPUs (AMD EPYC).", "Together these used 15 vCPU-hours."]}}